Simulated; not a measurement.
{"formula": "Sr4AgGa", "space_group": "C2/c", "property": "electric field gradients and quadrupole couplings", "method": {"name": "r²SCAN", "program": "dft", "known_error": "In our tests on 74 crystals, 83 quadrupole couplings of various elements lay typically 10% from the measured ones, and within 25% four times in five, though small ones can be far off."}, "notes": ["The gradients are for atoms at rest. Vzz is the tensor's principal value of largest size. A coupling is the size of eQVzz/h, for the isotope's tabulated quadrupole moment Q (Stone, IAEA, INDC(NDS)-0833, 2021). A site's number counts its element's sites in the structure's order."], "caution": "Some of these results are doubtful; see the notes after them.", "values": {"sites": {"Sr1": {"Vzz_1e21_V_per_m2": 3.32, "asymmetry": 0.69, "isotope": "87Sr", "quadrupole_coupling_size_MHz": 24.5, "highest_NQR_line_MHz": 3.92}, "Sr2": {"Vzz_1e21_V_per_m2": 5.38, "asymmetry": 0.97, "isotope": "87Sr", "quadrupole_coupling_size_MHz": 39.7, "highest_NQR_line_MHz": 6.08}, "Ag": {"Vzz_1e21_V_per_m2": 6.06, "asymmetry": 0.15}, "Ga": {"Vzz_1e21_V_per_m2": 5.25, "asymmetry": 0.42, "Vzz_axis": "at 57° to its shortest bond (to Sr)", "isotope": "69Ga", "quadrupole_coupling_size_MHz": 21.7, "highest_NQR_line_MHz": 11.2}}}, "structure": {"cell": {"a": 10.279, "b": 15.1, "c": 7.401, "beta": 125.28}, "sites": [["Sr", "8f", 0.1308, 0.1851, 0.0972], ["Sr", "8f", 0.194, 0.4442, 0.2564], ["Ag", "4e", 0, 0.0034, 0.25], ["Ga", "4e", 0, 0.6342, 0.25]], "relaxed_in": "r²SCAN", "starting_structure": "a calculated one from the Alexandria database"}, "ground_state": {"method": "r²SCAN", "program": "dft", "energy_above_hull_meV_per_atom": 47, "magnetic_order": "none"}, "notes_on_the_results": {"notes": ["By Löwdin's projections, Ga's p orbital along the axis of Vzz holds 0.82 electrons, and the two across it 0.94 each on average. These counts move charge from anions to cations, so they compare only between sites with like neighbours, and to about 0.03 electron. In our tests an imbalance of under 0.2 electron followed the gradient poorly.", "At Sr1, Sr2 and Ag, a coarser mesh of k-points may change the gradient by up to a quarter, or by 0.04 × 10²¹ V/m² where it is small.", "Where the asymmetry is near 1, Vzz's sign and axis say little."]}, "run_times": {"this_property": ["r²SCAN single point with electric field gradients, 2 runs (12 atoms): 22 s (224 k-points) and 41 s (441 k-points) on 16 vCPUs (Intel Xeon).", "r²SCAN single point (12 atoms, 224 k-points): 29 s on 16 vCPUs (Intel Xeon).", "Together these used 25 vCPU-minutes."]}}